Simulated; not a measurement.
{"formula": "FeAlH3", "space_group": "Cmcm", "property": "Mössbauer parameters", "of": {"nucleus": "57Fe"}, "method": {"name": "r²SCAN+rVV10", "program": "dft", "known_error": "In our tests its isomer shifts missed 37 measured ones by 0.07 mm/s on average, and its splittings were typically a quarter off, but far more in FeSi, FeP and FeSe and where d orbitals are nearly degenerate."}, "notes": ["The parameters are for atoms at rest. Velocities are for the γ ray of 14.41 keV. The splitting has the sign of eQVzz, for the excited level's tabulated quadrupole moment Q of +160 mb (Stone, IAEA, INDC(NDS)-0833, 2021).", "The isomer shift is against α-iron, at room temperature, from the density at the nucleus by a straight line that is fitted to the measured shifts of 37 sites."], "caution": "The crystal's structure or ground state is in some doubt; see the notes after the results.", "structure": {"cell": {"a": 2.801, "b": 12.616, "c": 4.09}, "sites": [["Fe", "4c", 0, 0.0819, 0.25], ["Al", "4c", 0, 0.4212, 0.25], ["H", "4c", 0, 0.643, 0.25], ["H", "8f", 0, 0.1731, 0.0037]], "relaxed_in": "r²SCAN+rVV10", "starting_structure": "a calculated one from the Alexandria database"}, "values": {"sites": {"Fe": {"isomer_shift_mm_per_s": 0.1, "quadrupole_splitting_mm_per_s": 0.81, "Vzz_1e21_V_per_m2": 4.82, "asymmetry": 0.25, "Vzz_axis": "along a"}}}, "ground_state": {"method": "r²SCAN+rVV10", "program": "dft", "energy_above_hull_meV_per_atom": 86, "magnetic_order": "none"}, "notes_on_the_results": {"notes": ["By Löwdin's projections, Fe's d orbitals hold 7.20 electrons, and dxy + dx²−y² − (dxz + dyz)/2 − dz² is +0.10, with z along the axis of Vzz. These counts move charge from anions to cations, so they compare only between sites with like neighbours, and to about 0.03 electron. A positive imbalance makes Vzz more positive, but uneven p orbitals, which aren't counted, often outweigh it.", "The remaining notes are on the crystal's structure and ground state.", "In r²SCAN+rVV10, a gap as narrow as this crystal's is often half the real one, or less."]}, "run_times": {"this_property": ["r²SCAN+rVV10 single point with electric field gradients (10 atoms, 560 k-points): 12 s on 4 vCPUs (Intel Xeon).", "r²SCAN+rVV10 single point (10 atoms, 560 k-points): 15 s on 4 vCPUs (Intel Xeon).", "Together these used 1.8 vCPU-minutes."]}}